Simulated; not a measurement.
{"material": "amorphous Si₀.₉La₀.₁O₁.₆₇N₀.₁₉ on GaN", "family": "amorphous insulators on GaN and silicon carbide", "design": {"channel": "GaN", "host": "Si", "guest": "La", "share": 0.1, "nitrogen": 0.1}, "what": "one periodic stack of amorphous Si₀.₉La₀.₁O₁.₆₇N₀.₁₉ and GaN(0001), with two interfaces", "formula": "Ga120La4H18N128O79Si38", "method": "Quenched from the melt with the learned potential PET-MAD, and partly relaxed in r²SCAN with the channel's inner planes held. The barriers use this stack's line-up, HSE06 edges for the channel, and dielectric-dependent PBE0 edges for the vibrating glass. The channel is two mirrored halves, whose backs are capped with hydrogen and face each other across a gap.", "check_against_measurements": {"summary": "Barriers for holes were compared with 18 photoemission values from three groups, mostly of simple oxides on GaN. A change of insulator within one group's values was 0.63 eV off, against 1.03 eV for predicting no change, but among the metal oxides alone it was hardly better than predicting no change. Barriers for electrons failed the same check (1.6 eV off, no better than no change), and oxynitrides, the interface's own dipole and the other properties are unchecked.", "properties": {"barrier for holes": {"bar": "missed, with an error in a change of 0.63 eV, where 0.5 was allowed and predicting no change gives 1.03", "least_change_taken_as_resolved": "0.65 eV"}}, "failed": {"barrier for electrons": "an error in a change of 1.63 eV, against a bar of 0.50 and 1.60 for predicting no change"}}, "known_limit": "Against 12 measured cases on GaN and SiC, ten of this method's conduction edges were within about 0.8 eV, as often high as low. MgO's was about 3 eV too low, and that of an oxide of Al and Ti 1.5 eV too high. So a change in the barrier for electrons between insulators was no better than predicting none.", "caveats": ["By our own rule, a cell is partly crystallised if its cations' strongest Bragg peak is over half a perfect crystal's. Glassy ones have 0.15 to 0.4 of it, and some lie between.", "The hybrid's gaps of these glasses can miss those of real films by about 2 eV either way. Silica's is 9.9 eV against a measured 8.9 (Afanas'ev and Stesmans, 2000), and MgO's barriers on GaN are 2.3 eV for holes and 0.1 for electrons, against a measured 1.2 and 2.8 (Supardan and colleagues, 2019)."], "against_photoemission": "This very pair wasn't compared. In the check's SiO₂ on GaN, the barrier for holes is within 0.1 eV of the median of 2 series of measurements (whose values span 1.2 eV). Nitrogen moves the valence edge, and this design may miss by another amount.", "quench_ps": 13.8, "partly_crystallised": false, "strongest_bragg_peak_of_the_cations": 0.205, "barriers_ev": {"electrons": 3.764, "holes": 0.582}, "r2scan_gap_at_one_k_point_ev": 1.367, "largest_force_left_ev_angstrom": 0.059, "structure_from_learned_potential": {"lattice_angstrom": [[9.567, 5.524, 0.0], [-9.567, 5.524, 0.0], [0.0, 0.0, 46.449]], "sites_fractional": [["Ga", 0.0059, 0.5059, 0.6066], ["Ga", 0.1718, 0.8404, 0.6091], ["Ga", 0.9955, 0.0064, 0.6065], ["Ga", 0.1654, 0.3352, 0.604], ["Ga", 0.3399, 0.6715, 0.5995], ["Ga", 0.3224, 0.1658, 0.6022], ["Ga", 0.5002, 0.5135, 0.6054], ["Ga", 0.6662, 0.8179, 0.6034], ["Ga", 0.5028, 0.0075, 0.6017], ["Ga", 0.6683, 0.3413, 0.6041], ["Ga", 0.8314, 0.6842, 0.6046], ["Ga", 0.8325, 0.1666, 0.5964], ["N", 0.1711, 0.6738, 0.5918], ["N", 0.3323, 0.0019, 0.5906], ["N", 0.1587, 0.1699, 0.5886], ["N", 0.3331, 0.5022, 0.5895], ["N", 0.505, 0.8402, 0.5902], ["N", 0.4979, 0.337, 0.5922], ["N", 0.6642, 0.6565, 0.5859], ["N", 0.8262, 0.9974, 0.5893], ["N", 0.671, 0.1786, 0.5888], ["N", 0.838, 0.5109, 0.5941], ["N", 0.0083, 0.8429, 0.5926], ["N", 0.9985, 0.3372, 0.5902], ["Ga", 0.1666, 0.6685, 0.5487], ["Ga", 0.3315, 0.9991, 0.5484], ["Ga", 0.1647, 0.1667, 0.5477], ["Ga", 0.3343, 0.4995, 0.5476], ["Ga", 0.5019, 0.8346, 0.5477], ["Ga", 0.4998, 0.3346, 0.5489], ["Ga", 0.6663, 0.6648, 0.5462], ["Ga", 0.833, 0.9978, 0.5475], ["Ga", 0.6663, 0.1685, 0.5467], ["Ga", 0.8343, 0.5024, 0.5495], ["Ga", 0.002, 0.8353, 0.5496], ["Ga", 0.0019, 0.3356, 0.5477], ["N", 0.0, 0.5, 0.5344], ["N", 0.1667, 0.8333, 0.5344], ["N", 0.0, 0.0, 0.5344], ["N", 0.1667, 0.3333, 0.5344], ["N", 0.3333, 0.6667, 0.5344], ["N", 0.3333, 0.1667, 0.5344], ["N", 0.5, 0.5, 0.5344], ["N", 0.6667, 0.8333, 0.5344], ["N", 0.5, 0.0, 0.5344], ["N", 0.6667, 0.3333, 0.5344], ["N", 0.8333, 0.6667, 0.5344], ["N", 0.8333, 0.1667, 0.5344], ["Ga", 0.0, 0.5, 0.4922], ["Ga", 0.1667, 0.8333, 0.4922], ["Ga", 0.0, 0.0, 0.4922], ["Ga", 0.1667, 0.3333, 0.4922], ["Ga", 0.3333, 0.6667, 0.4922], ["Ga", 0.3333, 0.1667, 0.4922], ["Ga", 0.5, 0.5, 0.4922], ["Ga", 0.6667, 0.8333, 0.4922], ["Ga", 0.5, 0.0, 0.4922], ["Ga", 0.6667, 0.3333, 0.4922], ["Ga", 0.8333, 0.6667, 0.4922], ["Ga", 0.8333, 0.1667, 0.4922], ["N", 0.1667, 0.6667, 0.4784], ["N", 0.3333, 1.0, 0.4784], ["N", 0.1667, 0.1667, 0.4784], ["N", 0.3333, 0.5, 0.4784], ["N", 0.5, 0.8333, 0.4784], ["N", 0.5, 0.3333, 0.4784], ["N", 0.6667, 0.6667, 0.4784], ["N", 0.8333, 1.0, 0.4784], ["N", 0.6667, 0.1667, 0.4784], ["N", 0.8333, 0.5, 0.4784], ["N", 0.0, 0.8333, 0.4784], ["N", 1.0, 0.3333, 0.4784], ["Ga", 0.1667, 0.6667, 0.4363], ["Ga", 0.3333, 1.0, 0.4363], ["Ga", 0.1667, 0.1667, 0.4363], ["Ga", 0.3333, 0.5, 0.4363], ["Ga", 0.5, 0.8333, 0.4363], ["Ga", 0.5, 0.3333, 0.4363], ["Ga", 0.6667, 0.6667, 0.4363], ["Ga", 0.8333, 1.0, 0.4363], ["Ga", 0.6667, 0.1667, 0.4363], ["Ga", 0.8333, 0.5, 0.4363], ["Ga", 0.0, 0.8333, 0.4363], ["Ga", 1.0, 0.3333, 0.4363], ["N", 0.0, 0.5, 0.4225], ["N", 0.1667, 0.8333, 0.4225], ["N", 0.0, 0.0, 0.4225], ["N", 0.1667, 0.3333, 0.4225], ["N", 0.3333, 0.6667, 0.4225], ["N", 0.3333, 0.1667, 0.4225], ["N", 0.5, 0.5, 0.4225], ["N", 0.6667, 0.8333, 0.4225], ["N", 0.5, 0.0, 0.4225], ["N", 0.6667, 0.3333, 0.4225], ["N", 0.8333, 0.6667, 0.4225], ["N", 0.8333, 0.1667, 0.4225], ["Ga", 0.0, 0.5, 0.3804], ["Ga", 0.1667, 0.8333, 0.3804], ["Ga", 0.0, 0.0, 0.3804], ["Ga", 0.1667, 0.3333, 0.3804], ["Ga", 0.3333, 0.6667, 0.3804], ["Ga", 0.3333, 0.1667, 0.3804], ["Ga", 0.5, 0.5, 0.3804], ["Ga", 0.6667, 0.8333, 0.3804], ["Ga", 0.5, 0.0, 0.3804], ["Ga", 0.6667, 0.3333, 0.3804], ["Ga", 0.8333, 0.6667, 0.3804], ["Ga", 0.8333, 0.1667, 0.3804], ["N", 0.1667, 0.6667, 0.3666], ["N", 0.3333, 1.0, 0.3666], ["N", 0.1667, 0.1667, 0.3666], ["N", 0.3333, 0.5, 0.3666], ["N", 0.5, 0.8333, 0.3666], ["N", 0.5, 0.3333, 0.3666], ["N", 0.6667, 0.6667, 0.3666], ["N", 0.8333, 1.0, 0.3666], ["N", 0.6667, 0.1667, 0.3666], ["N", 0.8333, 0.5, 0.3666], ["N", 0.0, 0.8333, 0.3666], ["N", 1.0, 0.3333, 0.3666], ["H", 0.3333, 1.0, 0.3447], ["H", 0.1667, 0.1667, 0.3447], ["H", 0.3333, 0.5, 0.3447], ["H", 0.5, 0.8333, 0.3447], ["H", 0.6667, 0.6667, 0.3447], ["H", 0.6667, 0.1667, 0.3447], ["H", 0.8333, 0.5, 0.3447], ["H", 0.0, 0.8333, 0.3447], ["H", 1.0, 0.3333, 0.3447], ["Ga", 0.998, 0.4913, 0.9977], ["Ga", 0.1628, 0.8277, 0.0015], ["Ga", 0.9929, 0.0, 0.998], ["Ga", 0.1668, 0.33, 0.9998], ["Ga", 0.3347, 0.6678, 0.9984], ["Ga", 0.3311, 0.1647, 0.0069], ["Ga", 0.504, 0.5011, 0.9999], ["Ga", 0.666, 0.8309, 0.0014], ["Ga", 0.5015, 0.0007, 0.9996], ["Ga", 0.6693, 0.3332, 0.001], ["Ga", 0.8375, 0.6676, 0.9987], ["Ga", 0.8284, 0.1634, 0.0032], ["N", 0.1646, 0.6608, 0.013], ["N", 0.3296, 0.9962, 0.0144], ["N", 0.1628, 0.1613, 0.0146], ["N", 0.3353, 0.5011, 0.0121], ["N", 0.4996, 0.8327, 0.0138], ["N", 0.4987, 0.3322, 0.0141], ["N", 0.6707, 0.6662, 0.0139], ["N", 0.8307, 0.9959, 0.0158], ["N", 0.6606, 0.1661, 0.0153], ["N", 0.8377, 0.5015, 0.0134], ["N", 0.0012, 0.8374, 0.0131], ["N", 0.0004, 0.3295, 0.014], ["Ga", 0.1662, 0.6648, 0.0554], ["Ga", 0.333, 0.9982, 0.0568], ["Ga", 0.1641, 0.1654, 0.0566], ["Ga", 0.3338, 0.5007, 0.0551], ["Ga", 0.5001, 0.8332, 0.0557], ["Ga", 0.5014, 0.3347, 0.0567], ["Ga", 0.6682, 0.6672, 0.0558], ["Ga", 0.8333, 0.999, 0.0566], ["Ga", 0.6654, 0.1664, 0.0566], ["Ga", 0.8351, 0.5011, 0.0554], ["Ga", 0.9999, 0.8345, 0.0554], ["Ga", 0.0003, 0.3335, 0.0559], ["N", 0.0, 0.5, 0.0697], ["N", 0.1667, 0.8333, 0.0697], ["N", 0.0, 0.0, 0.0697], ["N", 0.1667, 0.3333, 0.0697], ["N", 0.3333, 0.6667, 0.0697], ["N", 0.3333, 0.1667, 0.0697], ["N", 0.5, 0.5, 0.0697], ["N", 0.6667, 0.8333, 0.0697], ["N", 0.5, 0.0, 0.0697], ["N", 0.6667, 0.3333, 0.0697], ["N", 0.8333, 0.6667, 0.0697], ["N", 0.8333, 0.1667, 0.0697], ["Ga", 0.0, 0.5, 0.1118], ["Ga", 0.1667, 0.8333, 0.1118], ["Ga", 0.0, 0.0, 0.1118], ["Ga", 0.1667, 0.3333, 0.1118], ["Ga", 0.3333, 0.6667, 0.1118], ["Ga", 0.3333, 0.1667, 0.1118], ["Ga", 0.5, 0.5, 0.1118], ["Ga", 0.6667, 0.8333, 0.1118], ["Ga", 0.5, 0.0, 0.1118], ["Ga", 0.6667, 0.3333, 0.1118], ["Ga", 0.8333, 0.6667, 0.1118], ["Ga", 0.8333, 0.1667, 0.1118], ["N", 0.1667, 0.6667, 0.1256], ["N", 0.3333, 1.0, 0.1256], ["N", 0.1667, 0.1667, 0.1256], ["N", 0.3333, 0.5, 0.1256], ["N", 0.5, 0.8333, 0.1256], ["N", 0.5, 0.3333, 0.1256], ["N", 0.6667, 0.6667, 0.1256], ["N", 0.8333, 1.0, 0.1256], ["N", 0.6667, 0.1667, 0.1256], ["N", 0.8333, 0.5, 0.1256], ["N", 0.0, 0.8333, 0.1256], ["N", 1.0, 0.3333, 0.1256], ["Ga", 0.1667, 0.6667, 0.1677], ["Ga", 0.3333, 1.0, 0.1677], ["Ga", 0.1667, 0.1667, 0.1677], ["Ga", 0.3333, 0.5, 0.1677], ["Ga", 0.5, 0.8333, 0.1677], ["Ga", 0.5, 0.3333, 0.1677], ["Ga", 0.6667, 0.6667, 0.1677], ["Ga", 0.8333, 1.0, 0.1677], ["Ga", 0.6667, 0.1667, 0.1677], ["Ga", 0.8333, 0.5, 0.1677], ["Ga", 0.0, 0.8333, 0.1677], ["Ga", 1.0, 0.3333, 0.1677], ["N", 0.0, 0.5, 0.1815], ["N", 0.1667, 0.8333, 0.1815], ["N", 0.0, 0.0, 0.1815], ["N", 0.1667, 0.3333, 0.1815], ["N", 0.3333, 0.6667, 0.1815], ["N", 0.3333, 0.1667, 0.1815], ["N", 0.5, 0.5, 0.1815], ["N", 0.6667, 0.8333, 0.1815], ["N", 0.5, 0.0, 0.1815], ["N", 0.6667, 0.3333, 0.1815], ["N", 0.8333, 0.6667, 0.1815], ["N", 0.8333, 0.1667, 0.1815], ["Ga", 0.0, 0.5, 0.2237], ["Ga", 0.1667, 0.8333, 0.2237], ["Ga", 0.0, 0.0, 0.2237], ["Ga", 0.1667, 0.3333, 0.2237], ["Ga", 0.3333, 0.6667, 0.2237], ["Ga", 0.3333, 0.1667, 0.2237], ["Ga", 0.5, 0.5, 0.2237], ["Ga", 0.6667, 0.8333, 0.2237], ["Ga", 0.5, 0.0, 0.2237], ["Ga", 0.6667, 0.3333, 0.2237], ["Ga", 0.8333, 0.6667, 0.2237], ["Ga", 0.8333, 0.1667, 0.2237], ["N", 0.1667, 0.6667, 0.2374], ["N", 0.3333, 1.0, 0.2374], ["N", 0.1667, 0.1667, 0.2374], ["N", 0.3333, 0.5, 0.2374], ["N", 0.5, 0.8333, 0.2374], ["N", 0.5, 0.3333, 0.2374], ["N", 0.6667, 0.6667, 0.2374], ["N", 0.8333, 1.0, 0.2374], ["N", 0.6667, 0.1667, 0.2374], ["N", 0.8333, 0.5, 0.2374], ["N", 0.0, 0.8333, 0.2374], ["N", 1.0, 0.3333, 0.2374], ["H", 0.3333, 1.0, 0.2594], ["H", 0.1667, 0.1667, 0.2594], ["H", 0.3333, 0.5, 0.2594], ["H", 0.5, 0.8333, 0.2594], ["H", 0.6667, 0.6667, 0.2594], ["H", 0.6667, 0.1667, 0.2594], ["H", 0.8333, 0.5, 0.2594], ["H", 0.0, 0.8333, 0.2594], ["H", 1.0, 0.3333, 0.2594], ["N", 0.0578, 0.3581, 0.6902], ["O", 0.9693, 0.5948, 0.919], ["O", 0.457, 0.3792, 0.6494], ["Si", 0.2882, 0.1707, 0.7961], ["O", 0.1237, 0.4893, 0.9066], ["O", 0.04, 0.5068, 0.6447], ["O", 0.4203, 0.2841, 0.8808], ["O", 0.6137, 0.7049, 0.7579], ["Si", 0.0884, 0.1761, 0.9414], ["O", 0.4553, 0.0051, 0.724], ["O", 0.8882, 0.7012, 0.9604], ["O", 0.5403, 0.6424, 0.6844], ["Si", 0.9172, 0.0456, 0.8561], ["O", 0.3657, 0.6711, 0.8893], ["Si", 0.8338, 0.4517, 0.7563], ["Si", 0.2333, 0.862, 0.7894], ["O", 0.0979, 0.7121, 0.7009], ["O", 0.1923, 0.2996, 0.9625], ["O", 0.5695, 0.4117, 0.701], ["O", 0.3469, 0.7019, 0.9587], ["O", 0.777, 0.276, 0.8341], ["O", 0.6813, 0.8409, 0.9607], ["O", 0.6633, 0.3298, 0.6505], ["O", 0.1748, 0.2165, 0.7882], ["O", 0.0035, 0.2311, 0.9219], ["Si", 0.0516, 0.6893, 0.843], ["O", 0.9938, 0.0711, 0.6982], ["Si", 0.5803, 0.991, 0.7081], ["O", 0.6808, 0.3551, 0.9625], ["O", 0.9235, 0.6122, 0.7444], ["O", 0.2343, 0.4408, 0.858], ["Si", 0.3734, 0.1511, 0.8599], ["O", 0.6585, 0.4871, 0.9146], ["O", 0.757, 0.0208, 0.9175], ["O", 0.7119, 0.5874, 0.6583], ["O", 0.8476, 0.3209, 0.9088], ["O", 0.6741, 0.415, 0.7618], ["Si", 0.3725, 0.0772, 0.7111], ["Si", 0.1429, 0.467, 0.6619], ["O", 0.428, 0.3129, 0.7858], ["Si", 0.8606, 0.1789, 0.9044], ["O", 0.3093, 0.1745, 0.8308], ["O", 0.3906, 0.1987, 0.7334], ["La", 0.8074, 0.9008, 0.7464], ["O", 0.5241, 0.1623, 0.8528], ["O", 0.1625, 0.7908, 0.9592], ["O", 0.1926, 0.3805, 0.6416], ["Si", 0.6209, 0.1558, 0.8262], ["O", 0.0683, 0.2706, 0.7362], ["Si", 0.0122, 0.7321, 0.9388], ["O", 0.0024, 0.4533, 0.9594], ["O", 0.9244, 0.7216, 0.8529], ["Si", 0.128, 0.8418, 0.6795], ["O", 0.8615, 0.3509, 0.7342], ["Si", 0.8456, 0.8058, 0.864], ["O", 0.3959, 0.6695, 0.7262], ["O", 0.2565, 0.0196, 0.7849], ["Si", 0.4725, 0.8609, 0.8271], ["Si", 0.3483, 0.2945, 0.9116], ["O", 0.7995, 0.8939, 0.8422], ["O", 0.4897, 0.7287, 0.8289], ["Si", 0.1048, 0.2389, 0.7028], ["O", 0.4173, 0.454, 0.7388], ["Si", 0.9237, 0.3933, 0.8178], ["O", 0.3281, 0.8544, 0.9137], ["Si", 0.4166, 0.3429, 0.718], ["O", 0.5607, 0.5192, 0.9619], ["La", 0.7404, 0.4671, 0.8676], ["O", 0.6851, 0.9869, 0.7303], ["O", 0.5771, 0.2029, 0.7971], ["Si", 0.3338, 0.227, 0.6643], ["Si", 0.4485, 0.6052, 0.752], ["O", 0.662, 0.1335, 0.6881], ["Si", 0.3158, 0.7852, 0.8823], ["N", 0.1866, 0.1477, 0.9164], ["O", 0.1133, 0.7808, 0.8136], ["O", 0.5414, 0.6774, 0.6325], ["O", 0.2131, 0.9691, 0.7027], ["O", 0.3697, 0.8622, 0.8016], ["Si", 0.0205, 0.1806, 0.8001], ["O", 0.353, 0.5645, 0.7801], ["O", 0.4381, 0.2747, 0.9375], ["Si", 0.5931, 0.4065, 0.9443], ["O", 0.4386, 0.9754, 0.9625], ["Si", 0.5756, 0.1605, 0.6636], ["O", 0.7649, 0.8598, 0.6791], ["O", 0.1154, 0.5415, 0.7369], ["N", 0.9678, 0.5179, 0.8419], ["O", 0.1919, 0.8354, 0.6486], ["O", 0.0147, 0.3235, 0.8065], ["Si", 0.3291, 0.8316, 0.9478], ["La", 0.396, 0.501, 0.8216], ["Si", 0.0194, 0.3833, 0.7251], ["O", 0.2476, 0.0168, 0.876], ["O", 0.4988, 0.858, 0.6863], ["O", 0.1634, 0.7345, 0.8691], ["O", 0.285, 0.6088, 0.6727], ["Si", 0.7947, 0.0016, 0.9512], ["O", 0.2449, 0.1285, 0.6387], ["Si", 0.5894, 0.3554, 0.7922], ["O", 0.9738, 0.0607, 0.6426], ["Si", 0.6664, 0.7144, 0.6591], ["O", 0.8864, 0.4416, 0.7877], ["O", 0.4209, 0.8887, 0.8584], ["Si", 0.2582, 0.4959, 0.8903], ["Si", 0.4268, 0.6904, 0.6921], ["O", 0.7683, 0.1165, 0.9667], ["O", 0.991, 0.8546, 0.6731], ["O", 0.616, 0.0102, 0.8225], ["N", 0.2731, 0.2753, 0.6938], ["Si", 0.9304, 0.9613, 0.6705], ["O", 0.5476, 0.0531, 0.6386], ["N", 0.9621, 0.0307, 0.9587], ["Si", 0.0873, 0.672, 0.7348], ["O", 0.8665, 0.1461, 0.8708], ["O", 0.7093, 0.6825, 0.8789], ["La", 0.5682, 0.6598, 0.9192], ["O", 0.0318, 0.1317, 0.8326], ["Si", 0.604, 0.4301, 0.6672], ["Si", 0.1187, 0.9974, 0.8973], ["O", 0.6319, 0.45, 0.8211], ["N", 0.9691, 0.9615, 0.88], ["O", 0.1857, 0.7905, 0.7578], ["N", 0.3555, 0.4493, 0.9106], ["O", 0.9, 0.0611, 0.7815], ["O", 0.0642, 0.8597, 0.917], ["N", 0.4339, 0.1578, 0.6782], ["Si", 0.9878, 0.4576, 0.925], ["O", 0.7949, 0.7974, 0.6311]]}, "structure_after_r2scan": {"lattice_angstrom": [[9.567, 5.524, 0.0], [-9.567, 5.524, 0.0], [0.0, 0.0, 46.449]], "sites_fractional": [["Ga", 0.0042, 0.5048, 0.6067], ["Ga", 0.17, 0.8385, 0.6092], ["Ga", 0.9955, 0.0062, 0.6068], ["Ga", 0.1638, 0.3348, 0.6037], ["Ga", 0.3409, 0.6705, 0.6014], ["Ga", 0.321, 0.1643, 0.6025], ["Ga", 0.4976, 0.5108, 0.6052], ["Ga", 0.6651, 0.8169, 0.6035], ["Ga", 0.5014, 0.0065, 0.6017], ["Ga", 0.6665, 0.3396, 0.6049], ["Ga", 0.8291, 0.6825, 0.6048], ["Ga", 0.8317, 0.1655, 0.5974], ["N", 0.1713, 0.6725, 0.5921], ["N", 0.3308, 0.0007, 0.5905], ["N", 0.1579, 0.1695, 0.5887], ["N", 0.3316, 0.5014, 0.5894], ["N", 0.5039, 0.8395, 0.5902], ["N", 0.4968, 0.3354, 0.5922], ["N", 0.6622, 0.6551, 0.5859], ["N", 0.826, 0.9968, 0.5894], ["N", 0.6704, 0.1781, 0.5891], ["N", 0.8359, 0.5094, 0.5941], ["N", 0.0063, 0.8416, 0.5926], ["N", 0.9969, 0.3363, 0.59], ["Ga", 0.1672, 0.6685, 0.5492], ["Ga", 0.3313, 0.999, 0.5486], ["Ga", 0.1646, 0.1667, 0.5478], ["Ga", 0.334, 0.4998, 0.5477], ["Ga", 0.5012, 0.8341, 0.548], ["Ga", 0.4998, 0.3345, 0.5491], ["Ga", 0.6662, 0.6648, 0.5462], ["Ga", 0.833, 0.998, 0.5477], ["Ga", 0.6666, 0.1687, 0.5471], ["Ga", 0.8338, 0.5022, 0.5498], ["Ga", 0.0018, 0.8352, 0.5498], ["Ga", 0.0014, 0.3352, 0.5479], ["N", 0.0, 0.5, 0.5344], ["N", 0.1667, 0.8333, 0.5344], ["N", 0.0, 0.0, 0.5344], ["N", 0.1667, 0.3333, 0.5344], ["N", 0.3333, 0.6667, 0.5344], ["N", 0.3333, 0.1667, 0.5344], ["N", 0.5, 0.5, 0.5344], ["N", 0.6667, 0.8333, 0.5344], ["N", 0.5, 0.0, 0.5344], ["N", 0.6667, 0.3333, 0.5344], ["N", 0.8333, 0.6667, 0.5344], ["N", 0.8333, 0.1667, 0.5344], ["Ga", 0.0, 0.5, 0.4922], ["Ga", 0.1667, 0.8333, 0.4922], ["Ga", 0.0, 0.0, 0.4922], ["Ga", 0.1667, 0.3333, 0.4922], ["Ga", 0.3333, 0.6667, 0.4922], ["Ga", 0.3333, 0.1667, 0.4922], ["Ga", 0.5, 0.5, 0.4922], ["Ga", 0.6667, 0.8333, 0.4922], ["Ga", 0.5, 0.0, 0.4922], ["Ga", 0.6667, 0.3333, 0.4922], ["Ga", 0.8333, 0.6667, 0.4922], ["Ga", 0.8333, 0.1667, 0.4922], ["N", 0.1667, 0.6667, 0.4784], ["N", 0.3333, 1.0, 0.4784], ["N", 0.1667, 0.1667, 0.4784], ["N", 0.3333, 0.5, 0.4784], ["N", 0.5, 0.8333, 0.4784], ["N", 0.5, 0.3333, 0.4784], ["N", 0.6667, 0.6667, 0.4784], ["N", 0.8333, 1.0, 0.4784], ["N", 0.6667, 0.1667, 0.4784], ["N", 0.8333, 0.5, 0.4784], ["N", 0.0, 0.8333, 0.4784], ["N", 1.0, 0.3333, 0.4784], ["Ga", 0.1667, 0.6667, 0.4363], ["Ga", 0.3333, 1.0, 0.4363], ["Ga", 0.1667, 0.1667, 0.4363], ["Ga", 0.3333, 0.5, 0.4363], ["Ga", 0.5, 0.8333, 0.4363], ["Ga", 0.5, 0.3333, 0.4363], ["Ga", 0.6667, 0.6667, 0.4363], ["Ga", 0.8333, 1.0, 0.4363], ["Ga", 0.6667, 0.1667, 0.4363], ["Ga", 0.8333, 0.5, 0.4363], ["Ga", 0.0, 0.8333, 0.4363], ["Ga", 1.0, 0.3333, 0.4363], ["N", 0.0, 0.5, 0.4225], ["N", 0.1667, 0.8333, 0.4225], ["N", 0.0, 0.0, 0.4225], ["N", 0.1667, 0.3333, 0.4225], ["N", 0.3333, 0.6667, 0.4225], ["N", 0.3333, 0.1667, 0.4225], ["N", 0.5, 0.5, 0.4225], ["N", 0.6667, 0.8333, 0.4225], ["N", 0.5, 0.0, 0.4225], ["N", 0.6667, 0.3333, 0.4225], ["N", 0.8333, 0.6667, 0.4225], ["N", 0.8333, 0.1667, 0.4225], ["Ga", 0.0, 0.5, 0.3804], ["Ga", 0.1667, 0.8333, 0.3804], ["Ga", 0.0, 0.0, 0.3804], ["Ga", 0.1667, 0.3333, 0.3804], ["Ga", 0.3333, 0.6667, 0.3804], ["Ga", 0.3333, 0.1667, 0.3804], ["Ga", 0.5, 0.5, 0.3804], ["Ga", 0.6667, 0.8333, 0.3804], ["Ga", 0.5, 0.0, 0.3804], ["Ga", 0.6667, 0.3333, 0.3804], ["Ga", 0.8333, 0.6667, 0.3804], ["Ga", 0.8333, 0.1667, 0.3804], ["N", 0.1667, 0.6667, 0.3666], ["N", 0.3333, 1.0, 0.3666], ["N", 0.1667, 0.1667, 0.3666], ["N", 0.3333, 0.5, 0.3666], ["N", 0.5, 0.8333, 0.3666], ["N", 0.5, 0.3333, 0.3666], ["N", 0.6667, 0.6667, 0.3666], ["N", 0.8333, 1.0, 0.3666], ["N", 0.6667, 0.1667, 0.3666], ["N", 0.8333, 0.5, 0.3666], ["N", 0.0, 0.8333, 0.3666], ["N", 1.0, 0.3333, 0.3666], ["H", 0.3333, 1.0, 0.3447], ["H", 0.1667, 0.1667, 0.3447], ["H", 0.3333, 0.5, 0.3447], ["H", 0.5, 0.8333, 0.3447], ["H", 0.6667, 0.6667, 0.3447], ["H", 0.6667, 0.1667, 0.3447], ["H", 0.8333, 0.5, 0.3447], ["H", 0.0, 0.8333, 0.3447], ["H", 1.0, 0.3333, 0.3447], ["Ga", 0.9994, 0.4895, 0.9977], ["Ga", 0.1644, 0.8265, 0.001], ["Ga", 0.9945, 0.9992, 0.9981], ["Ga", 0.1677, 0.3281, 0.999], ["Ga", 0.3359, 0.6662, 0.9984], ["Ga", 0.3322, 0.1642, 0.0058], ["Ga", 0.5063, 0.4996, 0.9994], ["Ga", 0.6671, 0.8296, 0.0011], ["Ga", 0.5028, 0.9992, 0.9992], ["Ga", 0.6716, 0.3321, 0.0011], ["Ga", 0.8391, 0.6663, 0.9985], ["Ga", 0.8297, 0.1618, 0.0028], ["N", 0.1657, 0.6598, 0.013], ["N", 0.331, 0.9957, 0.0139], ["N", 0.1643, 0.1606, 0.0145], ["N", 0.3367, 0.4991, 0.0118], ["N", 0.5009, 0.8316, 0.0138], ["N", 0.5004, 0.3309, 0.014], ["N", 0.6722, 0.6652, 0.0138], ["N", 0.8318, 0.9945, 0.0158], ["N", 0.6622, 0.1643, 0.0152], ["N", 0.8397, 0.5009, 0.0135], ["N", 0.0031, 0.8361, 0.0131], ["N", 0.0019, 0.3277, 0.0139], ["Ga", 0.1662, 0.6646, 0.0553], ["Ga", 0.3331, 0.9983, 0.0564], ["Ga", 0.1644, 0.1654, 0.0563], ["Ga", 0.3338, 0.5003, 0.0548], ["Ga", 0.5003, 0.8332, 0.0555], ["Ga", 0.5013, 0.3344, 0.0564], ["Ga", 0.6684, 0.6672, 0.0556], ["Ga", 0.8333, 0.9989, 0.0565], ["Ga", 0.6655, 0.1661, 0.0564], ["Ga", 0.8355, 0.5012, 0.0553], ["Ga", 0.0001, 0.8344, 0.0552], ["Ga", 0.0005, 0.3332, 0.0557], ["N", 0.0, 0.5, 0.0697], ["N", 0.1667, 0.8333, 0.0697], ["N", 0.0, 0.0, 0.0697], ["N", 0.1667, 0.3333, 0.0697], ["N", 0.3333, 0.6667, 0.0697], ["N", 0.3333, 0.1667, 0.0697], ["N", 0.5, 0.5, 0.0697], ["N", 0.6667, 0.8333, 0.0697], ["N", 0.5, 0.0, 0.0697], ["N", 0.6667, 0.3333, 0.0697], ["N", 0.8333, 0.6667, 0.0697], ["N", 0.8333, 0.1667, 0.0697], ["Ga", 0.0, 0.5, 0.1118], ["Ga", 0.1667, 0.8333, 0.1118], ["Ga", 0.0, 0.0, 0.1118], ["Ga", 0.1667, 0.3333, 0.1118], ["Ga", 0.3333, 0.6667, 0.1118], ["Ga", 0.3333, 0.1667, 0.1118], ["Ga", 0.5, 0.5, 0.1118], ["Ga", 0.6667, 0.8333, 0.1118], ["Ga", 0.5, 0.0, 0.1118], ["Ga", 0.6667, 0.3333, 0.1118], ["Ga", 0.8333, 0.6667, 0.1118], ["Ga", 0.8333, 0.1667, 0.1118], ["N", 0.1667, 0.6667, 0.1256], ["N", 0.3333, 1.0, 0.1256], ["N", 0.1667, 0.1667, 0.1256], ["N", 0.3333, 0.5, 0.1256], ["N", 0.5, 0.8333, 0.1256], ["N", 0.5, 0.3333, 0.1256], ["N", 0.6667, 0.6667, 0.1256], ["N", 0.8333, 1.0, 0.1256], ["N", 0.6667, 0.1667, 0.1256], ["N", 0.8333, 0.5, 0.1256], ["N", 0.0, 0.8333, 0.1256], ["N", 1.0, 0.3333, 0.1256], ["Ga", 0.1667, 0.6667, 0.1677], ["Ga", 0.3333, 1.0, 0.1677], ["Ga", 0.1667, 0.1667, 0.1677], ["Ga", 0.3333, 0.5, 0.1677], ["Ga", 0.5, 0.8333, 0.1677], ["Ga", 0.5, 0.3333, 0.1677], ["Ga", 0.6667, 0.6667, 0.1677], ["Ga", 0.8333, 1.0, 0.1677], ["Ga", 0.6667, 0.1667, 0.1677], ["Ga", 0.8333, 0.5, 0.1677], ["Ga", 0.0, 0.8333, 0.1677], ["Ga", 1.0, 0.3333, 0.1677], ["N", 0.0, 0.5, 0.1815], ["N", 0.1667, 0.8333, 0.1815], ["N", 0.0, 0.0, 0.1815], ["N", 0.1667, 0.3333, 0.1815], ["N", 0.3333, 0.6667, 0.1815], ["N", 0.3333, 0.1667, 0.1815], ["N", 0.5, 0.5, 0.1815], ["N", 0.6667, 0.8333, 0.1815], ["N", 0.5, 0.0, 0.1815], ["N", 0.6667, 0.3333, 0.1815], ["N", 0.8333, 0.6667, 0.1815], ["N", 0.8333, 0.1667, 0.1815], ["Ga", 0.0, 0.5, 0.2237], ["Ga", 0.1667, 0.8333, 0.2237], ["Ga", 0.0, 0.0, 0.2237], ["Ga", 0.1667, 0.3333, 0.2237], ["Ga", 0.3333, 0.6667, 0.2237], ["Ga", 0.3333, 0.1667, 0.2237], ["Ga", 0.5, 0.5, 0.2237], ["Ga", 0.6667, 0.8333, 0.2237], ["Ga", 0.5, 0.0, 0.2237], ["Ga", 0.6667, 0.3333, 0.2237], ["Ga", 0.8333, 0.6667, 0.2237], ["Ga", 0.8333, 0.1667, 0.2237], ["N", 0.1667, 0.6667, 0.2374], ["N", 0.3333, 1.0, 0.2374], ["N", 0.1667, 0.1667, 0.2374], ["N", 0.3333, 0.5, 0.2374], ["N", 0.5, 0.8333, 0.2374], ["N", 0.5, 0.3333, 0.2374], ["N", 0.6667, 0.6667, 0.2374], ["N", 0.8333, 1.0, 0.2374], ["N", 0.6667, 0.1667, 0.2374], ["N", 0.8333, 0.5, 0.2374], ["N", 0.0, 0.8333, 0.2374], ["N", 1.0, 0.3333, 0.2374], ["H", 0.3333, 1.0, 0.2594], ["H", 0.1667, 0.1667, 0.2594], ["H", 0.3333, 0.5, 0.2594], ["H", 0.5, 0.8333, 0.2594], ["H", 0.6667, 0.6667, 0.2594], ["H", 0.6667, 0.1667, 0.2594], ["H", 0.8333, 0.5, 0.2594], ["H", 0.0, 0.8333, 0.2594], ["H", 1.0, 0.3333, 0.2594], ["N", 0.0487, 0.3492, 0.6899], ["O", 0.975, 0.5869, 0.9195], ["O", 0.4488, 0.3729, 0.6493], ["Si", 0.2884, 0.1631, 0.7962], ["O", 0.133, 0.4842, 0.9083], ["O", 0.031, 0.4994, 0.6448], ["O", 0.4283, 0.2705, 0.8817], ["O", 0.596, 0.6917, 0.7592], ["Si", 0.0936, 0.1676, 0.9407], ["O", 0.4465, 0.9983, 0.7236], ["O", 0.8935, 0.6968, 0.9604], ["O", 0.5306, 0.6368, 0.6839], ["Si", 0.92, 0.0364, 0.8555], ["O", 0.3726, 0.6609, 0.8896], ["Si", 0.8327, 0.4465, 0.7565], ["Si", 0.2349, 0.8534, 0.7895], ["O", 0.095, 0.7083, 0.701], ["O", 0.1942, 0.2921, 0.9622], ["O", 0.5596, 0.4079, 0.7013], ["O", 0.3489, 0.6968, 0.9588], ["O", 0.7774, 0.2671, 0.8332], ["O", 0.6827, 0.837, 0.9607], ["O", 0.656, 0.3255, 0.6506], ["O", 0.1739, 0.2063, 0.7876], ["O", 0.0136, 0.22, 0.9191], ["Si", 0.0569, 0.6793, 0.8429], ["O", 0.9853, 0.0629, 0.6984], ["Si", 0.5716, 0.9843, 0.7079], ["O", 0.6889, 0.3518, 0.9627], ["O", 0.9231, 0.607, 0.7446], ["O", 0.2333, 0.4295, 0.8589], ["Si", 0.3757, 0.1421, 0.8593], ["O", 0.6634, 0.479, 0.9146], ["O", 0.7618, 0.0161, 0.9174], ["O", 0.7015, 0.5805, 0.658], ["O", 0.8563, 0.3138, 0.909], ["O", 0.6743, 0.4133, 0.762], ["Si", 0.365, 0.0721, 0.7112], ["Si", 0.1344, 0.4595, 0.6621], ["O", 0.4275, 0.3053, 0.7856], ["Si", 0.8671, 0.1713, 0.9034], ["O", 0.3115, 0.1732, 0.831], ["O", 0.3819, 0.1929, 0.7334], ["La", 0.7911, 0.8883, 0.7486], ["O", 0.5218, 0.1474, 0.8509], ["O", 0.1663, 0.7869, 0.959], ["O", 0.1853, 0.3748, 0.6414], ["Si", 0.6225, 0.1464, 0.8247], ["O", 0.0616, 0.2633, 0.7362], ["Si", 0.016, 0.7254, 0.9385], ["O", 0.0065, 0.4445, 0.9599], ["O", 0.9333, 0.7146, 0.8537], ["Si", 0.1213, 0.8363, 0.6796], ["O", 0.8558, 0.3442, 0.734], ["Si", 0.8531, 0.7983, 0.8639], ["O", 0.3874, 0.6663, 0.7257], ["O", 0.2576, 0.0112, 0.7858], ["Si", 0.4776, 0.8522, 0.8263], ["Si", 0.3557, 0.2844, 0.912], ["O", 0.8056, 0.8835, 0.8416], ["O", 0.4921, 0.7181, 0.8272], ["Si", 0.0957, 0.2305, 0.7029], ["O", 0.4016, 0.4462, 0.7387], ["Si", 0.9251, 0.385, 0.8174], ["O", 0.3328, 0.8458, 0.9132], ["Si", 0.406, 0.3368, 0.7183], ["O", 0.5688, 0.5155, 0.962], ["La", 0.744, 0.4584, 0.8664], ["O", 0.6743, 0.9772, 0.7302], ["O", 0.5802, 0.1962, 0.7957], ["Si", 0.3258, 0.2209, 0.6644], ["Si", 0.4317, 0.5971, 0.752], ["O", 0.6552, 0.1281, 0.6882], ["Si", 0.3243, 0.7758, 0.8819], ["N", 0.195, 0.1363, 0.9172], ["O", 0.1141, 0.7694, 0.8133], ["O", 0.5343, 0.6736, 0.632], ["O", 0.2054, 0.9658, 0.7023], ["O", 0.3719, 0.855, 0.8017], ["Si", 0.0213, 0.1728, 0.8001], ["O", 0.3314, 0.5558, 0.7793], ["O", 0.4445, 0.2683, 0.9387], ["Si", 0.5998, 0.4014, 0.9444], ["O", 0.4414, 0.9705, 0.9621], ["Si", 0.5695, 0.1563, 0.6638], ["O", 0.7564, 0.8535, 0.6789], ["O", 0.1114, 0.534, 0.7361], ["N", 0.9696, 0.5078, 0.842], ["O", 0.1854, 0.8309, 0.6486], ["O", 0.0175, 0.3165, 0.8062], ["Si", 0.3323, 0.8263, 0.9474], ["La", 0.3801, 0.4878, 0.82], ["Si", 0.0127, 0.3754, 0.725], ["O", 0.2492, 0.006, 0.8749], ["O", 0.4903, 0.8531, 0.6855], ["O", 0.173, 0.7237, 0.8682], ["O", 0.2765, 0.603, 0.6722], ["Si", 0.7975, 0.9973, 0.951], ["O", 0.2397, 0.1219, 0.6384], ["Si", 0.589, 0.3479, 0.7919], ["O", 0.9674, 0.0538, 0.6429], ["Si", 0.658, 0.7086, 0.6591], ["O", 0.888, 0.4346, 0.7875], ["O", 0.4331, 0.8793, 0.8586], ["Si", 0.2632, 0.4859, 0.8911], ["Si", 0.418, 0.6858, 0.6917], ["O", 0.7716, 0.1127, 0.9664], ["O", 0.9824, 0.846, 0.6731], ["O", 0.6201, 0.0017, 0.8209], ["N", 0.2637, 0.2678, 0.6937], ["Si", 0.9225, 0.9537, 0.6709], ["O", 0.5432, 0.0506, 0.6386], ["N", 0.9643, 0.0265, 0.9586], ["Si", 0.0861, 0.6661, 0.7348], ["O", 0.8646, 0.1345, 0.8698], ["O", 0.7167, 0.6755, 0.8789], ["La", 0.5752, 0.6517, 0.9185], ["O", 0.0359, 0.1248, 0.8324], ["Si", 0.5945, 0.424, 0.6675], ["Si", 0.1234, 0.9891, 0.8968], ["O", 0.633, 0.4403, 0.821], ["N", 0.9732, 0.9554, 0.8799], ["O", 0.1864, 0.7847, 0.7576], ["N", 0.3625, 0.4393, 0.9108], ["O", 0.8969, 0.0531, 0.7824], ["O", 0.0654, 0.8491, 0.916], ["N", 0.4283, 0.1544, 0.6783], ["Si", 0.9938, 0.4506, 0.9255], ["O", 0.7877, 0.7913, 0.6313]]}, "definitions": "The barrier for holes is the channel's valence edge less the insulator's, and that for electrons is the insulator's conduction edge less the channel's. By our own rule, the glass's valence edge passes over one filled level for every 20 anions, which in oxides usually puts it 0.2 to 0.7 eV under the highest, and with nitrogen can put it further. Its conduction edge passes over up to as many empty levels that are spread over fewer than ten atoms.", "run_times": ["r²SCAN and HSE06 on the channel's crystal (4 atoms): 11 s on 16 vCPUs (Intel Xeon).", "melt, quench and vibrations of the glass with PET-MAD, 6 runs (114 atoms): 1,972 to 2,677 s each on 4 vCPUs (AMD EPYC).", "r²SCAN relaxation of the glass in the DFT code, 6 runs (114 atoms): 191 to 504 s each on 16 vCPUs (Intel Xeon).", "levels of the glass in the DFT code, once with HSE06 and twice with dielectric-dependent PBE0, 6 runs (114 atoms): 348 to 663 s each on 16 vCPUs (Intel Xeon).", "melt and quench of the insulator on the channel with PET-MAD, 10 runs (297 atoms): 982 to 4,004 s each on 16 vCPUs (AMD EPYC).", "r²SCAN relaxation of the stack in the DFT code, 10 runs (387 atoms): 355 to 2,331 s each on 16 vCPUs (Intel Xeon)."]}